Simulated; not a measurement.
{"formula": "RbVF4·2H2O", "space_group": "C2/c", "property": "Bader charges", "method": {"name": "r²SCAN+U (U = 1 eV on V), with Bader's analysis of the density", "program": "our DFT code", "known_error": "In our tests on over 100 crystals, our DFT code's and VASP's mean charges of an element differed by 0.01 e in the median, and by about 0.3 e at most, in perchlorates, where our DFT code's match a calculation with all the electrons."}, "notes": ["A Bader charge is not an oxidation state: in a salt it's usually smaller, and in an alloy it also counts how the atoms share the space.", "Our own script averages the atoms' charges, and gives any maximum of the density on a bond between two like atoms of a non-metal or metalloid to those atoms.", "The remaining notes are on the crystal's structure and ground state.", "In our tests on five chlorides and bromides, the gap in r²SCAN with a U was up to 1.5 eV too narrow. We have tested no fluoride, whose gap may be several eV too narrow.", "r²SCAN+U can choose the wrong magnetic order, or give one to a crystal that really has none."], "caution": "The crystal's structure or ground state is in some doubt; see the notes after the results.", "values": {"mean_charges_e": {"Rb": 0.92, "V": 2.1, "O": -1.29, "H": 0.66, "F": -0.77}, "mean_basin_volumes_Å3": {"Rb": 26.3, "V": 7.9, "O": 17.4, "H": 1.5, "F": 16.2}}, "structure": {"cell": {"a": 11.961, "b": 6.289, "c": 9.123, "beta": 124.83}, "sites": [["Rb", "4e", 0, 0.2208, 0.25], ["V", "4c", 0.25, 0.25, 0], ["O", "8f", 0.1291, 0.3667, 0.7402], ["H", "8f", 0.0483, 0.2819, 0.6523], ["H", "8f", 0.177, 0.4063, 0.6846], ["F", "8f", 0.0905, 0.1613, 0.9846], ["F", "8f", 0.2388, 0.4733, 0.5787]], "relaxed_in": "r²SCAN+U (U = 1 eV on V)", "starting_structure": "a calculated one from the Materials Project"}, "ground_state": {"method": "r²SCAN+U", "program": "our DFT code", "energy_above_hull_meV_per_atom": 0, "magnetic_order": "ferromagnetic", "kind_of_order_is_decided_in_this_method": false}, "notes_on_the_results": {"notes": ["The remaining notes are on the crystal's structure and ground state.", "The magnetic order is undecided, since the lowest states are too close to rank with confidence."]}, "run_times": {"this_property": ["Our DFT code, r²SCAN+U single point with Bader charges (24 atoms, 144 k-points, spin-polarised): 37 s on 16 vCPUs (AMD EPYC)."]}}